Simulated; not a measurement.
{"formula": "Ba3Bi2(PO4)4", "space_group": "C2/c", "property": "point defect", "of": {"defect": "La on Ba's site", "site": ["Ba", "4e", 0, 0.0548, 0.25]}, "method": {"name": "r²SCAN supercell at one k-point, searched from several starting structures in PBEsol, relaxed in VASP, given its energies by single points in our DFT code, corrected for its size, and set against HSE06's band edges", "program": "VASP 6.6.1 for the supercells' structures, with our DFT code for their energies, our DFT code for the band edges and the permittivity, and pydefect 0.10.1 for the correction", "known_error": "Twenty donors' levels were 0.15 eV from measured ones on average, but the seven deeper than 0.1 eV were 0.4 off and the worst 1.4; formation energies were 0.5 eV off for Schottky and Frenkel pairs, nearly all in halides, and a like calculation of neutral oxygen vacancies was 0.8 eV off. All those tests but the oxygen vacancies' had VASP's energies for the supercells, and not our DFT code's. The cells weren't relaxed again in our DFT code, which would usually change the energies only slightly. A capture's relaxation and emission peak are more sensitive to that."}, "notes": ["The remaining notes are on the crystal's structure and ground state.", "With spin–orbit coupling a gap in r²SCAN is usually too narrow, so it needn't be nearer the real one than the gap without."], "caution": "Some of these results are doubtful; see the notes after them.", "structure": {"cell": {"a": 20.474, "b": 8.804, "c": 8.739, "beta": 109.99}, "sites": [["Ba", "4e", 0, 0.0548, 0.25], ["Ba", "8f", 0.2166, 0.0622, 0.7744], ["Bi", "8f", 0.0812, 0.4418, 0.6843], ["P", "8f", 0.1112, 0.2127, 0.9876], ["P", "8f", 0.1447, 0.3061, 0.4508], ["O", "8f", 0.0651, 0.319, 0.4031], ["O", "8f", 0.0737, 0.0889, 0.0467], ["O", "8f", 0.0795, 0.3736, -0.0034], ["O", "8f", 0.0949, 0.1934, 0.7987], ["O", "8f", 0.1695, 0.4263, 0.3517], ["O", "8f", 0.1733, 0.358, 0.6347], ["O", "8f", 0.1708, 0.1485, 0.4386], ["O", "8f", 0.1896, 0.2079, 0.0731]], "relaxed_in": "r²SCAN", "starting_structure": "a measured one from the Crystallography Open Database"}, "values": {"host_band_gap_eV": 5.54, "stable_charges": [1, 0, -1], "transition_levels": [{"charges": "+1/0", "above_valence_band_eV": 3.87, "below_conduction_band_eV": 1.67, "kind": "electron localised at the defect"}, {"charges": "0/-1", "above_valence_band_eV": null, "below_conduction_band_eV": null}], "formation_energy_with_fermi_level_at_valence_band_top_eV": {"+1": -2.78, "0": 1.09, "-1": 5.56}, "formation_energy_with_fermi_level_in_mid_gap_eV": -0.01, "growth_for_these_energies": {"favours_the_defect": "most", "chemical_potentials_from_elements_at_0_K_eV": {"La": -7.26, "Ba": -5.4}, "in_equilibrium_with": ["elemental Bi", "solid BiPO₄ from the Materials Project", "solid LaPO₄ from the Materials Project"]}, "unpaired_electrons": {"+1": 0, "0": 1, "-1": 0}, "capture_of_a_carrier": {"charge_before": 0, "captures": "hole", "zero_phonon_line_eV": 3.87, "relaxation_energy_eV": 1.64, "mean_phonon_energy_meV": 45, "huang_rhys_factor": 36.6, "classical_barrier_to_nonradiative_capture_eV": 0.76, "emission_peak_if_radiative_eV": 2.23, "emission_width_at_300_K_eV": 0.76}}, "ground_state": {"method": "r²SCAN", "program": "our DFT code", "energy_above_hull_meV_per_atom": 0, "magnetic_order": "none"}, "notes_on_the_results": {"notes": ["Charges from +1 to −1 were calculated, in a supercell of 100 atoms whose images lie 11.1 Å apart. There, at one mean-value k-point, away from Γ, VASP relaxed 13 defect structures with PBEsol, and then, with r²SCAN, the best at each charge that the defect held. A relaxation stops, often at its first step in the second functional, once it is predicted to gain under 4 meV more in the first or 8 meV in the second, and that gain is counted. One that runs out of steps may have up to 50 meV left. The size correction (after Kumagai and Oba) uses a static permittivity of 9 to 26 by axis. Of two sites it is on the one that is lowest at a charge of +1, by 0.36 eV in PBEsol. Its other charges were started only there, and on another site its levels may differ.", "Aligned by the mean electrostatic potential, HSE06's valence-band top lies 0.80 eV below r²SCAN's, and its conduction-band bottom 0.26 eV above r²SCAN's, whose gap is 4.48 eV with the supercell's settings. These values leave out spin–orbit coupling, which narrows the ground state's gap by 0.78 eV. Unless it is said below, a deep level stays put while those edges move, so its depth changes by that edge's shift.", "The formation energies and levels are from single points in our DFT code with r²SCAN, at the same k-point, on the structures that VASP relaxed: the perfect cell's and the defect's at charges of +1, 0 and −1, and also as the trapped electron distorts it. The elements' energies are our DFT code's too, as the chemical potentials are. The structures, the spins, the orbitals that decide which states count and the relaxation that follows a capture are VASP's. So are r²SCAN's own gap and band edges above, and the energy by which the perfect crystal traps a carrier, which therefore compares only roughly with the energies here.", "At the level (+1/0) the electron is localised on a single Bi (one with 4 O neighbours). Its energy is taken from the orbital that it fills, in the distorted cell with that orbital empty, since r²SCAN would spread it out, and moves with the conduction-band bottom from r²SCAN to HSE06. The level (0/−1) isn't settled, since if the localised electron comes out too deep, it comes out too near the conduction band. The crossing (+1/−1) doesn't depend on that, and lies 4.17 eV above the valence-band top.", "At a charge of +1, it has 8 O at 2.53 to 2.75 Å, where Ba had 8 O at 2.71 to 2.86 Å. At a charge of −1, it has 9 O at 2.50 to 3.04 Å, where Ba had 8 O at 2.71 to 2.86 Å, and 2 O atoms have moved 0.7 to 0.8 Å off their sites. At a charge of 0 the defect has the localised electron. 69% of its orbital is on one Bi, with 9% on one O nearby. The Bi's 4 bonds to O, of 2.20 to 2.36 Å, change by between −0.02 and +0.43 Å. The Bi moves 0.18 Å relative to those neighbours. Farther out, one O at 2.75 Å moves most, by 0.49 Å outwards.", "At a charge of 0 the defect can capture a hole from the valence-band top, which frees 3.87 eV. The atoms then move, by 6.1 amu^½ Å in mass-weighted distance, and give 1.64 eV to phonons, so the emission peaks at 2.23 eV. Of that relaxation, 0.40 eV is the correction for the cell's size, mostly for the ions' polarisation beyond it. The motion and its forces are only those within the cell. By the forces that set off that motion, the phonons' mean energy is 45 meV, and so the Huang–Rhys factor is 37. That makes the band 0.64 eV wide at half its height in the cold, and 0.76 eV at 300 K. The two states' parabolas cross 0.76 eV up, which is the classical barrier to capture without light. Any error in HSE06's gap passes into these energies. Stiff modes rule the phonons' mean energy, so the Huang–Rhys factor is a lower bound. The hole is taken from its band's edge, though by this method it first traps itself in this crystal, by 1.18 eV, which would lower the zero-phonon line by as much. In our tests in GaN, this method's emission peaks were 0.15 to 0.9 eV too low.", "At a charge of −1 at least one starting structure didn't settle, or rearranged the whole cell, and is left out. Where La has a partly filled d or f shell, its levels are less sure, since r²SCAN misplaces such a shell.", "By this method an electron also traps itself in the perfect crystal, by 1.32 eV, so no more than the rest of its depth binds it to the defect.", "These numbers aren't settled, and are only for information. Counted from the valence-band top, the runs put the level (0/−1) at 4.46 eV.", "O₂ is taken as no richer than at 1000 K and 1 bar, and all else is at 0 K. With the Fermi level less than 2.78 eV above the valence-band top its energy is below zero, so it would form until it had pushed the Fermi level back.", "The charge 0 is stable by only 0.30 eV, which is within this method's error, so it may not be stable at all. Only the nearest neighbours are listed, so longer bonds may be left out. In such a compound of Bi, HSE06's gap may be too wide as well as too narrow, and the levels' depths err with it. The edges' error also passes into the formation energies of charged states, and of those with a shallow or localised carrier.", "The remaining notes are on the crystal's structure and ground state.", "The ground state's band edges weren't searched for again with spin–orbit coupling, so its gap with that may be too wide.", "Without spin–orbit coupling, a wide gap in r²SCAN of an oxide of Bi is typically within about 10% of the measured edge of absorption."]}, "run_times": {"this_property": ["Our DFT code, r²SCAN single point (50 atoms, 16 k-points): 9 s on 16 vCPUs (AMD EPYC).", "Our DFT code, r²SCAN single point, 5 runs (100 atoms, 1 k-point): from 44 s (charged cell) to 6.1 min (spin-polarised) on 4 vCPUs (Intel Xeon), summing to 13 min.", "Our DFT code, HSE06 single point with band energies (50 atoms, 9 k-points, bands at 2 k-points): 3.1 min on 16 vCPUs (AMD EPYC).", "Our DFT code, r²SCAN single point with band energies (50 atoms, 32 k-points, bands at 4 k-points): 10 s on 16 vCPUs (AMD EPYC).", "Our DFT code, r²SCAN DFPT Γ-point phonons, permittivity and Born charges with their ground state (50 atoms, 16 k-points, further k-points of its own for the field's response): 2.1 min on 16 vCPUs (AMD EPYC).", "pydefect, finite-size charge corrections, 22 runs: 2 to 4 s each on 4 vCPUs, summing to 55 s.", "Our DFT code, r²SCAN single point with band energies (50 atoms, 32 k-points, bands at 12 k-points): 80 s on 4 vCPUs (Intel Xeon).", "Its runs, timed or not, include those on the perfect crystal, and any on an element, but not those behind its hull of competing phases."]}}